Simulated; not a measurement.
{"property": "how strain changes a point defect's energies", "host": "zinc-blende CdTe", "formula": "CdTe", "defect": "As on a site of Te paired with P on a site of Te", "symbol": "As_Te–P_Te", "method": "Plane-wave PAW DFT, in a supercell of 256 sites with one k-point away from Γ, Gaussian smearing of 0.01 eV and no symmetry, at 0 K and without vibrations, dispersion or spin–orbit coupling. Each charge starts from its own lowest site, structure and spin, which a search of many sites, rebonded shapes and random moves had found in r²SCAN and HSE06, without strain and with an older build. Other low shapes or spins were tried again here, and any that came lower was taken. HSE06 relaxed the atoms to 0.005 eV/Å without strain, and to 0.01 at each strain of the series. DD-r²SCAN and r²SCAN each moved the atoms again, without strain. Each method has its own lattice and elastic constants, and its cutoff's middle is 390 eV in HSE06, 450 eV in DD-r²SCAN and 450 eV in r²SCAN. DD-r²SCAN is a dielectric-dependent global hybrid on r²SCAN, whose 13.3% of exact exchange is the inverse of r²SCAN's optical permittivity. Each relaxed cell was searched for lower electronic states, with an open shell's net spin held. A strained one starts from the unstrained structure and magnetic order, so another form may come lower under strain. Dipoles come from the stress less the perfect supercell's, averaged over the defect's own symmetry. Charged formation energies have Kumagai and Oba's correction, with r²SCAN's static permittivity and its slope in the strain. Their dipoles take the band edge's own slope, in place of the program's estimated offset.", "known_error": "Against measurements, and as a share of their mean size, HSE06 missed the volumes of 12 dopants in Si, Ge, GaAs and diamond by 20% on average, the pressure shifts of 16 levels in Si, Ge, GaAs and InP by 19%, and the traceless dipoles of 6 defects in Si and diamond by 26%, with every clear sign right. Most of those levels' shifts are largely the band's own. No other host was checked, and so no oxide or nitride.", "definitions": "Strain and stress are positive in tension. The conventional cell's a lies along x and its b in the plane of x and y, and tensors are listed as xx, yy, zz, yz, xz and xy. The elastic dipole is minus the formation energy's slope in the strain, with the atoms' chemical potentials fixed. The relaxation volume is that energy's slope in the pressure, where 1 Å³ is 6.24 meV/GPa. It's the crystal's change of volume at a fixed number of sites. An atom's listed neighbours are only its nearest, and may leave out bonds that are over about a tenth longer. A charged defect's values depend on where its electrons go, and have the Fermi level tied to the valence band's top unless they name the conduction band. Where a strain splits either edge, dipoles and slopes take its mean, while the series takes the highest valence state and the lowest conduction one. Under biaxial strain the crystal is a film on the named plane with a free face, and under uniaxial stress a bar along the named direction with free sides, both by linear elasticity. Slopes are for the printed orientation under each equivalent plane or direction. The series takes at each sign the one that lowers the energy most, as if the defect could turn. Each charge is oriented and turned by itself, so the difference of two charges' printed slopes needn't be a level's.", "notes": ["At the charge -2: In the search this pair lay above its separated parts at every Fermi level, so it isn't bound, and would last only while they can't move."], "host_crystal": {"space_group": "F-43m", "a_b_c_Å": {"HSE06": [6.564, 6.564, 6.564], "DD-r²SCAN": [6.542, 6.542, 6.542], "r²SCAN": [6.557, 6.557, 6.557]}, "volume_per_atom_Å3": {"HSE06": 35.35, "DD-r²SCAN": 34.99, "r²SCAN": 35.25}, "bulk_modulus_GPa": {"HSE06": 40, "DD-r²SCAN": 42, "r²SCAN": 40}, "elastic_constants_in_HSE06_GPa": {"C11": 52, "C12": 33, "C44": 20}, "band_gap_eV": {"HSE06": 1.5, "DD-r²SCAN": 1.83, "r²SCAN": 1.17}, "gap_under_pressure_meV_per_GPa": {"HSE06": 86.0, "DD-r²SCAN": 83.7, "r²SCAN": 79.7}, "dipole_to_add_per_unit_charge_for_the_conduction_band_in_HSE06_eV": [3.4, 3.4, 3.4, 0.0, 0.0, 0.0]}, "states": [{"charge": 2, "net_spin_μB": 0, "structure_in_HSE06": {"point_group_within_0.04_Å": "1", "in_words": "One P has 1 As at 2.34 Å and 3 Cd at 2.51 to 2.61 Å, and lies 1.25 Å from a site of Te, which in the perfect crystal has 4 neighbours at a mean 2.84 Å. One As lies between the sites, with 1 P at 2.34 Å, 1 Cd at 2.65 Å, 1 Te at 2.68 Å and 1 Cd at 2.86 Å. A site of Te, which in the perfect crystal has 4 neighbours at a mean 2.84 Å, is empty, with 1 Cd at 2.89 Å, 1 Cd at 3.05 Å, 1 Cd at 3.37 Å and 1 Cd at 3.56 Å from its middle. The host's other largest moves are Cd by 0.71 Å, Cd by 0.71 Å, Cd by 0.53 Å and Te by 0.51 Å.", "nearest_atoms_Å": ["As 0.33 -0.76 0.04", "P -1.39 0.13 -1.27", "Cd -0.92 2.54 -0.72", "Cd -0.63 -0.95 -3.50", "Cd -3.57 -0.98 -0.38", "Cd 2.93 -0.74 -0.50", "Te 0.83 -2.77 -1.67", "Cd -0.72 -1.42 2.61", "Cd 3.11 2.70 3.27", "Te -2.55 -3.04 1.29", "Cd -4.29 2.69 -4.09"]}, "Bader_charges_and_volumes_in_HSE06": "P -0.63 e and 30.8 Å³; As -0.21 e and 30.5 Å³; the perfect host's Cd +0.63 e and 24.9 Å³; the perfect host's Te -0.63 e and 45.7 Å³", "elastic_dipole_eV": {"HSE06": [7.1, 9.6, 4.2, -3.2, 0.0, 2.6], "DD-r²SCAN": [6.6, 8.8, 3.5, -3.4, 0.0, 3.0], "r²SCAN": [6.2, 8.2, 3.0, -3.4, 0.1, 3.0]}, "relaxation_volume_Å3": {"HSE06": 28.3, "DD-r²SCAN": 24.1, "r²SCAN": 23.1}, "relaxation_volume_with_the_Fermi_level_at_the_conduction_band_Å3": {"HSE06": 55.8, "DD-r²SCAN": 51.0, "r²SCAN": 48.6}, "slopes_of_the_formation_energy": {"meV_per_%_of_biaxial_strain": {"(0 0 1)": {"HSE06": -112, "DD-r²SCAN": -108, "r²SCAN": -103}, "(0 1 0)": {"HSE06": 11, "DD-r²SCAN": 18, "r²SCAN": 18}, "(1 0 0)": {"HSE06": -46, "DD-r²SCAN": -35, "r²SCAN": -30}}, "meV_per_%_of_strain_under_uniaxial_stress": {"[1 1 0]": {"HSE06": -82, "DD-r²SCAN": -84, "r²SCAN": -81}, "[1 -1 0]": {"HSE06": -29, "DD-r²SCAN": -24, "r²SCAN": -22}, "[1 0 -1], [1 0 1]": {"HSE06": 5, "DD-r²SCAN": 9, "r²SCAN": 9}, "[0 1 1]": {"HSE06": 9, "DD-r²SCAN": 16, "r²SCAN": 19}, "[0 1 -1]": {"HSE06": -55, "DD-r²SCAN": -51, "r²SCAN": -48}}}}, {"charge": 1, "net_spin_μB": 1, "structure_in_HSE06": {"point_group_within_0.04_Å": "m", "in_words": "One P lies between the sites, with 1 As at 2.30 Å and 3 Cd at 2.56 to 2.60 Å. One As lies between the sites, with 1 P at 2.30 Å and 2 Cd at 2.70 Å. A site of Te, which in the perfect crystal has 4 neighbours at a mean 2.84 Å, is empty, with 3 Cd at 2.73 to 2.74 Å and 1 Cd at 3.53 Å from its middle. A site of Te, which in the perfect crystal has 4 neighbours at a mean 2.84 Å, is empty, with 2 Cd at 2.88 Å, 1 Cd at 3.23 Å and 1 Cd at 3.52 Å from its middle. The host's other largest moves are Cd by 0.69 Å, Cd by 0.67 Å, Cd by 0.39 Å and Te by 0.31 Å. The largest moments, in μB, are 0.51 on As, 0.15 on P and 0.10 on Cd.", "nearest_atoms_Å": ["P -0.80 -0.24 -0.80", "As 0.82 -0.38 0.82", "Cd -0.23 2.18 -0.23", "Cd 0.09 -1.30 -3.01", "Cd -3.01 -1.30 0.09", "Cd 3.12 -1.38 -0.17", "Cd -0.17 -1.38 3.12", "Cd 3.66 2.35 3.66", "Cd -3.68 2.36 -3.68", "Te -1.73 -3.26 1.69"]}, "Bader_charges_and_volumes_in_HSE06": "P -0.62 e and 31.0 Å³; As -0.32 e and 34.7 Å³", "elastic_dipole_eV": {"HSE06": [1.9, 5.2, 1.9, -0.4, -1.2, -0.4], "DD-r²SCAN": [1.5, 4.9, 1.5, -0.4, -1.6, -0.4], "r²SCAN": [1.3, 4.6, 1.3, -0.3, -1.6, -0.3]}, "relaxation_volume_Å3": {"HSE06": 12.2, "DD-r²SCAN": 10.2, "r²SCAN": 9.6}, "relaxation_volume_with_the_Fermi_level_at_the_conduction_band_Å3": {"HSE06": 25.9, "DD-r²SCAN": 23.7, "r²SCAN": 22.3}, "slopes_of_the_formation_energy": {"meV_per_%_of_biaxial_strain": {"(0 0 1), (1 0 0)": {"HSE06": -47, "DD-r²SCAN": -44, "r²SCAN": -41}, "(0 1 0)": {"HSE06": 31, "DD-r²SCAN": 35, "r²SCAN": 35}}, "meV_per_%_of_strain_under_uniaxial_stress": {"[1 1 0], [0 1 1]": {"HSE06": -19, "DD-r²SCAN": -18, "r²SCAN": -17}, "[1 -1 0], [0 1 -1]": {"HSE06": -27, "DD-r²SCAN": -26, "r²SCAN": -24}, "[1 0 -1]": {"HSE06": 3, "DD-r²SCAN": 1, "r²SCAN": 1}, "[1 0 1]": {"HSE06": 28, "DD-r²SCAN": 34, "r²SCAN": 33}}}}, {"charge": -2, "net_spin_μB": 0, "structure_in_HSE06": {"point_group_within_0.04_Å": "m", "in_words": "One As has 4 Cd at 2.58 to 2.62 Å, and lies on a site of Te, which in the perfect crystal has 4 neighbours at a mean 2.84 Å. One P has 4 Cd at 2.50 to 2.54 Å, and lies on a site of Te, which in the perfect crystal has 4 neighbours at a mean 2.84 Å. The host's other largest moves are Cd by 0.39 Å, Cd by 0.36 Å, Cd by 0.34 Å and Cd by 0.34 Å.", "nearest_atoms_Å": ["P 1.60 -0.01 1.60", "As -1.60 0.01 -1.60", "Cd 3.05 1.43 3.05", "Cd 3.04 -1.49 0.17", "Cd 0.17 -1.49 3.04", "Cd 0.04 1.24 0.04", "Cd -3.10 -1.53 -0.16", "Cd -3.10 1.47 -3.10", "Cd -0.16 -1.53 -3.10"]}, "Bader_charges_and_volumes_in_HSE06": "As -0.75 e and 34.9 Å³; P -0.85 e and 31.9 Å³", "elastic_dipole_eV": {"HSE06": [-9.1, -9.0, -9.1, 0.0, -0.2, 0.0], "DD-r²SCAN": [-9.7, -9.6, -9.7, 0.0, -0.2, 0.0], "r²SCAN": [-9.6, -9.5, -9.6, 0.0, -0.2, 0.0]}, "relaxation_volume_Å3": {"HSE06": -36.7, "DD-r²SCAN": -37.1, "r²SCAN": -38.1}, "relaxation_volume_with_the_Fermi_level_at_the_conduction_band_Å3": {"HSE06": -64.2, "DD-r²SCAN": -64.0, "r²SCAN": -63.6}, "slopes_of_the_formation_energy": {"meV_per_%_of_biaxial_strain": {"(0 0 1), (1 0 0)": {"HSE06": 63, "DD-r²SCAN": 63, "r²SCAN": 62}, "(0 1 0)": {"HSE06": 66, "DD-r²SCAN": 66, "r²SCAN": 65}}, "meV_per_%_of_strain_under_uniaxial_stress": {"[1 1 0], [1 -1 0], [0 1 1], [0 1 -1]": {"HSE06": 31, "DD-r²SCAN": 31, "r²SCAN": 31}, "[1 0 -1]": {"HSE06": 30, "DD-r²SCAN": 31, "r²SCAN": 30}, "[1 0 1]": {"HSE06": 35, "DD-r²SCAN": 35, "r²SCAN": 35}}}}], "levels": [{"transition": "(+2/+1)", "notes": ["In r²SCAN it lies outside the gap."], "above_the_valence_band_eV": {"HSE06": 0.21, "DD-r²SCAN": 0.16, "r²SCAN": -0.14}, "growth_of_its_distance_from_the_valence_band_meV_per_GPa": {"HSE06": -100, "DD-r²SCAN": -87, "r²SCAN": -84}, "growth_of_its_distance_from_the_conduction_band_meV_per_GPa": {"HSE06": 186, "DD-r²SCAN": 170, "r²SCAN": 164}}, {"transition": "(+1/-2)", "above_the_valence_band_eV": {"HSE06": 0.56, "DD-r²SCAN": 0.57, "r²SCAN": 0.22}, "growth_of_its_distance_from_the_valence_band_meV_per_GPa": {"HSE06": -102, "DD-r²SCAN": -99, "r²SCAN": -99}, "growth_of_its_distance_from_the_conduction_band_meV_per_GPa": {"HSE06": 188, "DD-r²SCAN": 182, "r²SCAN": 179}}], "agreement_of_the_methods": "Each of the defect's volumes and slopes has 3 methods. Of the 28 that aren't close to zero, they agree on every sign, and their range is a median 13% of the largest size. They agree on the order of the charges' volumes.", "series_in_HSE06": {"hydrostatic_pressure": {"volume_change_%": [-1.5, 0.0, 1.5], "pressure_GPa": [0.61, 0.0, -0.57], "band_gap_eV": [1.552, 1.501, 1.45], "charge_+2": {"change_in_formation_energy_meV": [101, 0, -112], "the_same_at_the_conduction_band_meV": [203, 0, -213], "mean_distance_from_P_to_its_1_nearest_As_Å": [2.33, 2.336, 2.342], "mean_distance_from_As_to_its_1_nearest_P_Å": [2.33, 2.336, 2.342]}, "charge_+1": {"change_in_formation_energy_meV": [42, 0, -48], "the_same_at_the_conduction_band_meV": [94, 0, -98], "mean_distance_from_P_to_its_1_nearest_As_Å": [2.295, 2.297, 2.299], "mean_distance_from_As_to_its_1_nearest_P_Å": [2.295, 2.297, 2.299]}, "charge_-2": {"change_in_formation_energy_meV": [-141, 0, 132], "mean_distance_from_As_to_its_4_nearest_Cd_Å": [2.582, 2.593, 2.604], "mean_distance_from_P_to_its_4_nearest_Cd_Å": [2.504, 2.515, 2.526]}, "(+2/+1)_above_the_valence_band_eV": [0.152, 0.211, 0.275], "(+1/-2)_above_the_valence_band_eV": [0.496, 0.557, 0.617]}, "biaxial_strain_on_(0 0 1)_unless_another_is_named": {"strain_%": [-2.0, -1.0, 0.0, 1.0, 2.0], "stress_GPa": [-0.88, -0.43, 0.0, 0.41, 0.79], "volume_change_per_unit_strain": 0.7, "band_gap_eV": [1.487, 1.497, 1.501, 1.427, 1.356], "rise_of_the_valence_top_beyond_its_mean_slope_meV": [56, 27, 0, 48, 92], "what_spin–orbit_coupling_would_add_to_that_rise_meV": [2, 1, 0, -23, -43], "charge_+2": {"plane": ["(0 1 0)", "(0 1 0)", null, "(0 0 1)", "(0 0 1)"], "change_in_formation_energy_meV": [74, 39, 0, -18, -52], "the_same_at_the_conduction_band_meV": [47, 32, 0, -166, -342], "mean_distance_from_P_to_its_1_nearest_As_Å": [2.328, 2.333, 2.336, 2.339, 2.342], "mean_distance_from_As_to_its_1_nearest_P_Å": [2.328, 2.333, 2.336, 2.339, 2.342]}, "charge_+1": {"plane": ["(0 1 0)", "(0 1 0)", null, "(0 0 1)", "(0 0 1)"], "change_in_formation_energy_meV": [-14, -6, 0, -1, -10], "the_same_at_the_conduction_band_meV": [-28, -10, 0, -74, -155], "mean_distance_from_P_to_its_1_nearest_As_Å": [2.293, 2.294, 2.297, 2.298, 2.299], "mean_distance_from_As_to_its_1_nearest_P_Å": [2.293, 2.294, 2.297, 2.298, 2.299]}, "charge_-2": {"plane": ["(0 1 0)", "(0 1 0)", null, "(0 0 1)", "(0 0 1)"], "change_in_formation_energy_meV": [-245, -120, 0, -35, -60], "mean_distance_from_As_to_its_4_nearest_Cd_Å": [2.582, 2.587, 2.593, 2.598, 2.603], "mean_distance_from_P_to_its_4_nearest_Cd_Å": [2.505, 2.51, 2.515, 2.52, 2.525]}, "(+2/+1)_above_the_valence_band_eV": [0.122, 0.166, 0.211, 0.228, 0.253], "(+1/-2)_above_the_valence_band_eV": [0.481, 0.52, 0.557, 0.546, 0.541]}, "uniaxial_stress_along_[1 1 0]_unless_another_is_named": {"strain_%": [-1.0, 0.0, 1.0], "stress_GPa": [-0.42, 0.0, 0.41], "volume_change_per_unit_strain": 0.35, "band_gap_eV": [1.472, 1.501, 1.464], "rise_of_the_valence_top_beyond_its_mean_slope_meV": [40, 0, 24], "what_spin–orbit_coupling_would_add_to_that_rise_meV": [-18, 0, -5], "charge_+2": {"direction": ["[0 1 1]", null, "[1 1 0]"], "change_in_formation_energy_meV": [67, 0, -35], "the_same_at_the_conduction_band_meV": [9, 0, -108], "mean_distance_from_P_to_its_1_nearest_As_Å": [2.335, 2.336, 2.338], "mean_distance_from_As_to_its_1_nearest_P_Å": [2.335, 2.336, 2.338]}, "charge_+1": {"direction": ["[1 0 1]", null, "[1 -1 0]"], "change_in_formation_energy_meV": [9, 0, -6], "the_same_at_the_conduction_band_meV": [-20, 0, -43], "mean_distance_from_P_to_its_1_nearest_As_Å": [2.295, 2.297, 2.297], "mean_distance_from_As_to_its_1_nearest_P_Å": [2.295, 2.297, 2.297]}, "charge_-2": {"direction": ["[1 0 1]", null, "[1 -1 0]"], "change_in_formation_energy_meV": [-114, 0, -17], "mean_distance_from_As_to_its_4_nearest_Cd_Å": [2.589, 2.593, 2.595], "mean_distance_from_P_to_its_4_nearest_Cd_Å": [2.512, 2.515, 2.518]}, "(+2/+1)_above_the_valence_band_eV": [0.153, 0.211, 0.24], "(+1/-2)_above_the_valence_band_eV": [0.516, 0.557, 0.554]}}, "run_times": ["r²SCAN relaxation and search for lower states of the perfect supercell, in the DFT code (256 atoms): 874 s on 32 vCPUs (Intel Xeon).", "r²SCAN relaxation, in the DFT code, 5 runs (256 atoms): 554 to 1,450 s each on 32 vCPUs (AMD EPYC 9755).", "HSE06 relaxation and search for lower states of the perfect supercell, in the DFT code (256 atoms): 171 s on one H100.", "HSE06 relaxation and search for lower states, in the DFT code, 3 runs (256 atoms): 196 to 222 s each on one H100.", "HSE06 relaxations and searches for lower states under strain of the perfect supercell, in the DFT code, 7 runs (256 atoms): 313 to 651 s each on one H100.", "HSE06 relaxations and searches for lower states under strain, in the DFT code, 3 runs (256 atoms): 1,449 to 1,650 s each on one H100.", "DD-r²SCAN relaxation and search for lower states of the perfect supercell, in the DFT code (256 atoms): 246 s on one H100.", "DD-r²SCAN relaxation and search for lower states, in the DFT code, 3 runs (256 atoms): 313 to 349 s each on one H100.", "r²SCAN relaxation and search for lower states, in the DFT code, 3 runs (256 atoms): 891 to 1,574 s each on 32 vCPUs (AMD EPYC 9755)."]}